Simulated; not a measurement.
{"material": "amorphous SiO₂/largely crystalline HfO₂ with an oxide layer of 75% B and 25% Ga", "family": "dipole layers between amorphous silica and largely crystalline hafnia", "design": {"dopant": "B", "codopant": "Ga", "share": 25}, "added_cations_1e14_per_cm2": {"B": 5.44, "Ga": 1.81}, "method": "Learned potentials made this structure. NEP89 quenched the two films, and PET-MAD relaxed them, and then, with every mass set to 25 u, melted the middle of the stack at 5000 K, held it at 3200 K for 4.5 ps, cooled it to 1400 K in 9 ps and then to 100 K, and relaxed it. r²SCAN at 500 eV (PAW, Γ point, dipole correction) then relaxed it for up to 12 steps, towards 0.12 eV/Å. Atoms tagged 0 stayed where the potentials put them, and those tagged 2 moved as one body. The undoped stacks' and crystalline oxides' values were calculated beforehand in the DFT code, with the same PAW files. A threshold shift is the vacuum step of a blank, which is the same stack with a layer of HfO₂, less this stack's.", "check_against_measurements": "This method missed its check: for six elements, differences between mean shifts were 0.32 V off, where 0.25 was allowed and predicting no change gives 0.44. That supports a large change's direction, and not its size. The other quantities are unchecked. No measured shift was compared for B. No measured shift was compared for Ga.", "limits": "There is no silicon channel, gate metal or fixed charge, and the layer was put at the interface by hand. The potentials have no explicit long-range electrostatics. PET-MAD's energies favour large dipoles more than r²SCAN's do, so it probably exaggerates differences between layers. The slab's free faces can set its gap. The melt's height is fixed by an assumed volume for each oxide, which the added thickness mostly repeats.", "note": "This is one small glass. Its step scatters from glass to glass by 0.6 to 1.2 V, depending on the layer, so only the mean of many is a prediction. A state's shares are as the DFT code divides it among the atoms, and another division would give other shares.", "zero_of_the_shifts": "The blank only adds HfO₂ to HfO₂, which should shift nothing, yet its vacuum step lies 0.26 ± 0.05 V from that of the stack with no layer, for an unknown cause. So the zero of these shifts is unsure by about that much, and those from the blank were mostly more negative than the measured ones.", "threshold_shift_of_all_cells_V": {"mean": 0.026, "standard_error": 0.08, "cells": 128, "mean_from_the_stack_with_no_layer": 0.29}, "r2SCAN": {"vacuum_step_hafnia_less_silica_eV": -0.741, "slab_gap_eV": 3.967, "highest_filled_state_shares": {"O": 0.93, "Si": 0.0, "Hf": 0.05, "B": 0.0, "Ga": 0.01}, "lowest_empty_state_shares": {"O": 0.43, "Si": 0.0, "Hf": 0.53, "B": 0.0, "Ga": 0.04}, "threshold_shift_V": -0.852, "largest_force_left_eV_per_angstrom": 0.108, "dopants": {"B": {"effective_coordination_number": 2.96, "oxygen_bond_angstrom": 1.367, "share_of_its_oxygens_on_Si": 0.2, "share_of_its_oxygens_on_Hf": 0.6}, "Ga": {"effective_coordination_number": 4.56, "oxygen_bond_angstrom": 1.914, "share_of_its_oxygens_on_Si": 0.0, "share_of_its_oxygens_on_Hf": 1.0}}, "Si_O_Si_bridges": 46, "oxygens_on_one_Si": 4, "O_O_bonds": 0}, "structure_from_the_learned_potentials": {"cell_angstrom": [10.5, 10.5, 29.0], "elements": "O O O Si O O Si O O Si Si Si O O Si Si O Si O Si O Si Si Si O O Si O Si O O O Si Si O O Si O O Si O O Si O O O O O O O O O O Si O Si Si O O Si O O O O O O O O Si O O O O O O O Hf Hf Hf Hf Hf Hf O Hf O Hf O O O O Hf O Hf O O O Hf O O Hf O O O O O O Hf Hf O O O O Hf Hf O O O O O O O O O O Hf O O O O O Hf Hf Hf Hf O Hf O Hf O O O O O Hf B O B O B O O O O O B Ga Ga B O O O O O B", "tags": "10010000100000111011110111110010001010000100001011110011000110000111010121122221211111121222112222112211111121212121211121222121221122221212122111111111111111111111", "positions_angstrom": [[1.582, 0.192, 12.835], [1.394, 6.51, 7.705], [8.62, 4.161, 5.448], [0.558, 6.792, 11.429], [8.257, 10.079, 8.987], [5.277, 7.773, 5.919], [3.845, 8.242, 6.487], [9.301, 0.424, 6.886], [5.192, 8.306, 10.455], [4.896, 7.31, 9.198], [1.675, 0.043, 9.073], [8.517, 4.153, 8.575], [9.757, 8.275, 7.619], [2.667, 0.768, 8.036], [8.557, 10.434, 10.612], [7.414, 2.813, 10.772], [6.2, 3.007, 11.887], [6.628, 7.547, 6.773], [4.186, 5.993, 9.875], [2.958, 0.416, 12.015], [4.166, 2.394, 10.258], [7.386, 8.978, 13.187], [4.367, 3.67, 6.49], [4.704, 8.325, 12.011], [10.104, 10.08, 11.006], [10.008, 6.297, 12.602], [9.054, 6.346, 13.973], [1.156, 8.222, 11.935], [2.022, 5.938, 6.322], [6.277, 7.185, 8.34], [7.708, 9.487, 11.673], [3.202, 4.806, 6.356], [3.911, 0.792, 7.025], [8.727, 9.536, 7.537], [6.638, 2.321, 9.474], [3.847, 7.892, 8.091], [0.466, 9.633, 12.312], [3.892, 2.138, 6.067], [4.679, 3.568, 8.079], [0.535, 7.675, 8.425], [0.061, 2.708, 6.616], [7.99, 5.086, 13.931], [7.195, 4.681, 6.118], [7.486, 8.92, 6.705], [1.434, 8.998, 8.669], [0.747, 5.16, 5.605], [10.003, 9.444, 13.595], [3.81, 9.864, 6.245], [0.019, 7.064, 9.891], [8.312, 1.486, 11.105], [5.891, 8.271, 13.135], [3.734, 1.75, 12.568], [7.202, 4.192, 7.656], [10.064, 4.243, 6.267], [8.164, 7.719, 13.837], [3.423, 5.744, 11.315], [5.148, 2.332, 9.008], [7.341, 6.294, 6.057], [0.371, 0.977, 8.872], [4.557, 2.9, 11.749], [2.422, 0.238, 10.49], [2.702, 7.331, 5.733], [9.688, 4.899, 7.718], [8.979, 2.593, 8.692], [5.714, 4.137, 5.64], [1.802, 5.744, 11.261], [3.93, 4.366, 11.99], [8.118, 4.239, 10.213], [9.943, 1.676, 7.74], [3.847, 6.987, 12.258], [5.21, 1.019, 8.021], [3.968, 9.705, 12.316], [10.026, 0.897, 23.553], [0.643, 7.803, 17.296], [10.037, 1.974, 19.37], [1.277, 3.29, 21.537], [3.029, 4.708, 22.018], [1.277, 2.045, 23.124], [8.282, 7.29, 23.128], [8.432, 3.268, 19.449], [6.529, 4.709, 22.017], [5.262, 2.637, 16.279], [2.095, 5.632, 15.403], [8.231, 8.353, 19.368], [2.965, 1.979, 19.947], [4.64, 8.094, 19.516], [6.513, 4.425, 19.898], [8.288, 8.539, 21.545], [3.541, 2.926, 15.52], [1.278, 5.818, 21.737], [10.03, 9.954, 22.031], [1.28, 8.539, 21.544], [1.354, 3.431, 19.393], [10.001, 7.164, 19.351], [10.033, 8.586, 23.507], [3.028, 8.588, 23.501], [8.278, 2.043, 23.123], [3.026, 3.34, 23.493], [4.619, 1.314, 17.989], [6.576, 5.701, 18.228], [10.027, 3.339, 23.498], [4.777, 0.569, 21.734], [9.999, 9.662, 19.883], [7.282, 10.256, 14.225], [5.074, 7.14, 17.621], [3.137, 4.419, 19.841], [1.826, 3.782, 16.155], [9.842, 6.086, 17.504], [4.78, 5.822, 21.729], [0.895, 4.744, 17.76], [6.526, 3.339, 23.488], [3.262, 9.708, 19.798], [3.026, 9.956, 22.027], [5.466, 7.394, 15.708], [3.033, 6.145, 23.546], [6.24, 9.63, 19.604], [8.28, 0.566, 21.738], [10.071, 4.437, 19.985], [1.424, 10.144, 18.15], [6.132, 9.191, 15.995], [3.028, 0.899, 23.549], [0.244, 3.138, 15.233], [1.276, 0.567, 21.74], [4.775, 3.296, 21.534], [6.528, 9.957, 22.026], [2.858, 7.236, 19.417], [6.53, 6.146, 23.545], [6.487, 7.075, 19.76], [8.284, 3.29, 21.536], [8.281, 5.819, 21.734], [10.046, 0.44, 18.115], [4.691, 3.041, 19.48], [4.776, 2.045, 23.118], [4.781, 7.292, 23.124], [10.029, 6.144, 23.55], [10.03, 4.705, 22.022], [8.019, 7.138, 17.73], [1.28, 7.291, 23.129], [8.24, 9.999, 18.064], [6.531, 8.588, 23.498], [5.198, 4.043, 17.709], [4.779, 8.544, 21.542], [6.526, 0.899, 23.547], [1.242, 8.362, 19.343], [6.677, 10.308, 15.466], [3.701, 7.311, 15.0], [10.032, 2.025, 15.543], [6.544, 3.535, 15.054], [10.124, 10.221, 14.715], [1.491, 7.981, 15.088], [6.553, 0.933, 16.258], [6.611, 5.763, 15.787], [8.329, 4.6, 17.912], [1.871, 2.349, 17.697], [0.699, 8.423, 16.078], [6.537, 0.427, 18.254], [2.88, 0.73, 18.624], [7.072, 4.759, 14.902], [9.478, 1.786, 16.749], [10.431, 9.61, 15.935], [6.836, 2.015, 19.122], [9.963, 1.04, 14.574], [9.7, 6.289, 15.464], [2.407, 6.912, 15.175]]}, "structure_after_r2SCAN": {"cell_angstrom": [10.5, 10.5, 29.0], "elements": "O O O Si O O Si O O Si Si Si O O Si Si O Si O Si O Si Si Si O O Si O Si O O O Si Si O O Si O O Si O O Si O O O O O O O O O O Si O Si Si O O Si O O O O O O O O Si O O O O O O O Hf Hf Hf Hf Hf Hf O Hf O Hf O O O O Hf O Hf O O O Hf O O Hf O O O O O O Hf Hf O O O O Hf Hf O O O O O O O O O O Hf O O O O O Hf Hf Hf Hf O Hf O Hf O O O O O Hf B O B O B O O O O O B Ga Ga B O O O O O B", "tags": "10010000100000111011110111110010001010000100001011110011000110000111010121122221211111121222112222112211111121212121211121222121221122221212122111111111111111111111", "positions_angstrom": [[1.59, 0.243, 12.791], [1.394, 6.51, 7.705], [8.62, 4.161, 5.448], [0.635, 6.855, 11.369], [8.257, 10.079, 8.987], [5.277, 7.773, 5.919], [3.845, 8.242, 6.487], [9.301, 0.424, 6.886], [5.176, 8.339, 10.428], [4.896, 7.31, 9.198], [1.675, 0.043, 9.073], [8.517, 4.153, 8.575], [9.757, 8.275, 7.619], [2.667, 0.768, 8.036], [8.596, 10.467, 10.562], [7.43, 2.818, 10.766], [6.215, 3.008, 11.873], [6.628, 7.547, 6.773], [4.246, 5.978, 9.877], [2.985, 0.419, 11.999], [4.169, 2.405, 10.255], [7.475, 9.057, 13.071], [4.367, 3.67, 6.49], [4.73, 8.341, 11.989], [10.156, 10.101, 10.878], [10.091, 6.403, 12.514], [9.167, 6.479, 13.879], [1.23, 8.299, 11.836], [2.022, 5.938, 6.322], [6.277, 7.185, 8.34], [7.73, 9.471, 11.535], [3.202, 4.806, 6.356], [3.911, 0.792, 7.025], [8.727, 9.536, 7.537], [6.639, 2.316, 9.476], [3.847, 7.892, 8.091], [0.499, 9.69, 12.202], [3.892, 2.138, 6.067], [4.679, 3.568, 8.079], [0.535, 7.675, 8.425], [0.061, 2.708, 6.616], [8.104, 5.249, 13.723], [7.195, 4.681, 6.118], [7.486, 8.92, 6.705], [1.434, 8.998, 8.669], [0.747, 5.16, 5.605], [9.908, 9.631, 13.387], [3.81, 9.864, 6.245], [0.023, 7.067, 9.865], [8.345, 1.501, 11.092], [5.956, 8.327, 13.086], [3.788, 1.729, 12.555], [7.202, 4.192, 7.656], [10.064, 4.243, 6.267], [8.25, 7.841, 13.765], [3.478, 5.744, 11.313], [5.148, 2.332, 9.008], [7.341, 6.294, 6.057], [0.371, 0.977, 8.872], [4.579, 2.9, 11.744], [2.456, 0.228, 10.474], [2.702, 7.331, 5.733], [9.688, 4.899, 7.718], [8.979, 2.593, 8.692], [5.714, 4.137, 5.64], [1.87, 5.807, 11.203], [3.937, 4.356, 11.986], [8.122, 4.247, 10.204], [9.943, 1.676, 7.74], [3.943, 6.967, 12.264], [5.21, 1.019, 8.021], [3.966, 9.693, 12.323], [10.168, 1.319, 23.116], [0.76, 8.118, 16.976], [10.184, 2.37, 18.974], [1.418, 3.712, 21.1], [3.171, 5.13, 21.582], [1.418, 2.467, 22.688], [8.424, 7.712, 22.691], [8.553, 3.61, 19.031], [6.67, 5.131, 21.581], [5.281, 2.933, 15.927], [2.151, 5.912, 14.809], [8.36, 8.738, 18.965], [3.066, 2.358, 19.52], [4.785, 8.476, 19.107], [6.642, 4.803, 19.478], [8.43, 8.961, 21.109], [3.606, 3.254, 15.092], [1.42, 6.24, 21.301], [10.171, 10.376, 21.594], [1.422, 8.961, 21.108], [1.503, 3.79, 18.948], [10.143, 7.576, 19.073], [10.174, 9.008, 23.071], [3.17, 9.01, 23.064], [8.419, 2.465, 22.686], [3.168, 3.762, 23.057], [4.728, 1.673, 17.615], [6.696, 6.06, 17.834], [10.169, 3.761, 23.062], [4.919, 0.991, 21.298], [10.15, 10.087, 19.454], [7.326, 10.398, 13.993], [5.177, 7.433, 17.275], [3.277, 4.8, 19.399], [1.877, 4.1, 15.67], [9.993, 6.332, 17.388], [4.921, 6.244, 21.293], [1.142, 5.087, 17.318], [6.667, 3.761, 23.052], [3.39, 10.102, 19.378], [3.168, 10.378, 21.59], [5.484, 7.7, 15.358], [3.174, 6.567, 23.11], [6.394, 10.026, 19.217], [8.422, 0.988, 21.302], [10.198, 4.896, 19.463], [1.568, 10.496, 17.71], [6.076, 9.517, 15.8], [3.169, 1.321, 23.113], [0.345, 3.364, 14.728], [1.417, 0.989, 21.303], [4.917, 3.718, 21.098], [6.669, 10.379, 21.59], [3.003, 7.625, 19.042], [6.671, 6.568, 23.109], [6.623, 7.468, 19.369], [8.425, 3.712, 21.1], [8.422, 6.241, 21.298], [10.207, 0.823, 17.715], [4.801, 3.414, 19.077], [4.918, 2.467, 22.682], [4.922, 7.714, 22.688], [10.17, 6.566, 23.114], [10.171, 5.127, 21.586], [8.186, 7.465, 17.391], [1.421, 7.713, 22.692], [8.386, 10.377, 17.656], [6.672, 9.01, 23.062], [5.293, 4.373, 17.306], [4.92, 8.966, 21.106], [6.667, 1.321, 23.11], [1.404, 8.766, 18.95], [6.7, 10.563, 15.208], [3.656, 7.742, 14.844], [10.064, 2.332, 15.137], [6.54, 3.806, 14.711], [10.074, 10.495, 14.445], [1.406, 8.242, 14.706], [6.646, 1.25, 15.894], [6.625, 6.053, 15.445], [8.418, 4.912, 17.496], [1.949, 2.662, 17.253], [0.732, 8.73, 15.764], [6.687, 0.786, 17.85], [2.988, 1.105, 18.19], [7.105, 5.01, 14.621], [9.568, 2.193, 16.383], [10.492, 9.947, 15.653], [6.975, 2.373, 18.712], [9.862, 1.292, 14.235], [9.839, 6.411, 15.326], [2.387, 7.229, 14.799]]}, "run_times": ["melt and quench of 2 cells with the learned potential PET-MAD, 64 runs (164 atoms): 2,203 to 5,410 s each on 4 vCPUs (AMD EPYC, Intel Xeon).", "r²SCAN relaxation, 128 runs (164 atoms): 99 to 746 s each on 16 vCPUs (AMD EPYC, Intel Xeon).", "HSE06 single point, 4 runs (164 atoms): 382 to 985 s each on 16 vCPUs (AMD EPYC, Intel Xeon)."]}